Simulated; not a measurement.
{"formula": "FeAsO4", "space_group": "P2_1/c", "property": "Raman spectrum", "method": {"name": "harmonic modes at Γ, from force constants by displacements in r²SCAN+U, and Raman tensors by perturbation theory in PBEsol, with Placzek's formula for a powder's areas at 532 nm and 300 K, off resonance", "program": "The DFT code, with our own scripts for the modes, their symmetries and their areas", "known_error": "In our tests on 11 magnets with a gap, ten of them with a U, half of 62 measured Raman lines were met within 1.2%, and nine in ten within 3.8%."}, "notes": ["Strongest means of largest area. Widths aren't calculated, and a narrow line may stand taller.", "At third order the DFT code takes a magnet only in a GGA without a U, whose gap is usually far too narrow, and the response may then be several times too large. So the lines' areas, the permittivity and any longitudinal frequency are unsettled, and nothing that rests on them counts as a value.", "Only a few kinds of bond are examined in naming a mode's motion, so it may also stretch others.", "Scattering by magnons is left out.", "The remaining notes are on the crystal's structure and ground state.", "In our tests on oxides, the gap in r²SCAN with a U missed measured ones by 0.5 eV on average, and was about as often too wide as too narrow.", "r²SCAN+U can choose the wrong magnetic order, or give one to a crystal that really has none."], "caution": "Some of these results are doubtful; see the notes after them.", "values": {"lines_allowed_by_symmetry": 36, "strongest_line_cm-1": null, "strongest_line_percent_of_area": null, "strongest_line_efficiency_1e-9_per_cm_per_sr": null, "total_efficiency_1e-9_per_cm_per_sr": null, "lines": [{"frequency_cm-1": 85, "symmetry": "Ag", "area_percent_of_strongest": null, "kinetic_energy_and_motion": "O 59%, As 36%; shifts AsO₄ groups"}, {"frequency_cm-1": 101, "symmetry": "Ag", "area_percent_of_strongest": null, "kinetic_energy_and_motion": "O 45%, As 28%, Fe 27%"}, {"frequency_cm-1": 103, "symmetry": "Bg", "area_percent_of_strongest": null, "kinetic_energy_and_motion": "O 52%, As 29%, Fe 19%"}, {"frequency_cm-1": 127, "symmetry": "Bg", "area_percent_of_strongest": null, "kinetic_energy_and_motion": "O 57%, As 34%"}, {"frequency_cm-1": 142, "symmetry": "Ag", "area_percent_of_strongest": null, "kinetic_energy_and_motion": "O 43%, Fe 40%, As 17%"}, {"frequency_cm-1": 144, "symmetry": "Bg", "area_percent_of_strongest": null, "kinetic_energy_and_motion": "O 62%, As 25%"}, {"frequency_cm-1": 150, "symmetry": "Ag", "area_percent_of_strongest": null, "kinetic_energy_and_motion": "O 65%, As 20%"}, {"frequency_cm-1": 165, "symmetry": "Bg", "area_percent_of_strongest": null, "kinetic_energy_and_motion": "O 52%, Fe 27%, As 21%"}, {"frequency_cm-1": 181, "symmetry": "Ag", "area_percent_of_strongest": null, "kinetic_energy_and_motion": "O 45%, As 35%, Fe 21%"}, {"frequency_cm-1": 205, "symmetry": "Bg", "area_percent_of_strongest": null, "kinetic_energy_and_motion": "O 35%, Fe 34%, As 31%; shifts AsO₄ groups"}, {"frequency_cm-1": 217, "symmetry": "Ag", "area_percent_of_strongest": null, "kinetic_energy_and_motion": "O 72%, As 22%"}, {"frequency_cm-1": 227, "symmetry": "Bg", "area_percent_of_strongest": null, "kinetic_energy_and_motion": "O 68%, Fe 22%"}, {"frequency_cm-1": 231, "symmetry": "Bg", "area_percent_of_strongest": null, "kinetic_energy_and_motion": "O 64%, Fe 34%"}, {"frequency_cm-1": 242, "symmetry": "Ag", "area_percent_of_strongest": null, "kinetic_energy_and_motion": "O 57%, Fe 40%"}, {"frequency_cm-1": 262, "symmetry": "Ag", "area_percent_of_strongest": null, "kinetic_energy_and_motion": "Fe 62%, O 35%"}, {"frequency_cm-1": 292, "symmetry": "Bg", "area_percent_of_strongest": null, "kinetic_energy_and_motion": "Fe 48%, O 36%, As 16%"}, {"frequency_cm-1": 308, "symmetry": "Bg", "area_percent_of_strongest": null, "kinetic_energy_and_motion": "O 73%; bends AsO₄ groups"}, {"frequency_cm-1": 329, "symmetry": "Ag", "area_percent_of_strongest": null, "kinetic_energy_and_motion": "O 72%, As 16%; bends AsO₄ groups"}, {"frequency_cm-1": 345, "symmetry": "Ag", "area_percent_of_strongest": null, "kinetic_energy_and_motion": "O 63%, As 22%, Fe 16%; bends AsO₄ groups"}, {"frequency_cm-1": 364, "symmetry": "Bg", "area_percent_of_strongest": null, "kinetic_energy_and_motion": "O 55%, Fe 23%, As 22%; bends AsO₄ groups"}, {"frequency_cm-1": 382, "symmetry": "Ag", "area_percent_of_strongest": null, "kinetic_energy_and_motion": "O 81%, Fe 16%"}, {"frequency_cm-1": 392, "symmetry": "Bg", "area_percent_of_strongest": null, "kinetic_energy_and_motion": "O 82%"}, {"frequency_cm-1": 438, "symmetry": "Ag", "area_percent_of_strongest": null, "kinetic_energy_and_motion": "O 55%, As 25%, Fe 20%"}, {"frequency_cm-1": 461, "symmetry": "Bg", "area_percent_of_strongest": null, "kinetic_energy_and_motion": "O 54%, Fe 24%, As 22%; bends AsO₄ groups"}, {"frequency_cm-1": 467, "symmetry": "Ag", "area_percent_of_strongest": null, "kinetic_energy_and_motion": "O 84%; bends AsO₄ groups"}, {"frequency_cm-1": 493, "symmetry": "Ag", "area_percent_of_strongest": null, "kinetic_energy_and_motion": "O 64%, As 20%, Fe 16%; bends AsO₄ groups"}, {"frequency_cm-1": 499, "symmetry": "Bg", "area_percent_of_strongest": null, "kinetic_energy_and_motion": "O 89%; bends AsO₄ groups"}, {"frequency_cm-1": 505, "symmetry": "Bg", "area_percent_of_strongest": null, "kinetic_energy_and_motion": "O 68%, As 17%, Fe 15%; bends AsO₄ groups"}, {"frequency_cm-1": 798, "symmetry": "Ag", "area_percent_of_strongest": null, "kinetic_energy_and_motion": "O 89%; stretches As–O antisymmetrically"}, {"frequency_cm-1": 803, "symmetry": "Bg", "area_percent_of_strongest": null, "kinetic_energy_and_motion": "O 88%; stretches As–O antisymmetrically"}, {"frequency_cm-1": 830, "symmetry": "Ag", "area_percent_of_strongest": null, "kinetic_energy_and_motion": "O 86%; stretches As–O antisymmetrically"}, {"frequency_cm-1": 836, "symmetry": "Bg", "area_percent_of_strongest": null, "kinetic_energy_and_motion": "O 84%, As 15%; stretches As–O antisymmetrically"}, {"frequency_cm-1": 841, "symmetry": "Ag", "area_percent_of_strongest": null, "kinetic_energy_and_motion": "O 86%; stretches As–O antisymmetrically"}, {"frequency_cm-1": 902, "symmetry": "Bg", "area_percent_of_strongest": null, "kinetic_energy_and_motion": "O 95%; stretches As–O"}, {"frequency_cm-1": 914, "symmetry": "Ag", "area_percent_of_strongest": null, "kinetic_energy_and_motion": "O 99%; stretches As–O symmetrically"}, {"frequency_cm-1": 956, "symmetry": "Bg", "area_percent_of_strongest": null, "kinetic_energy_and_motion": "O 86%; stretches As–O antisymmetrically"}], "optical_modes_by_where_symmetry_allows_them": {"Raman": "18Ag + 18Bg", "infrared": "17Au + 16Bu"}, "mean_electronic_permittivity_in_PBEsol": null}, "structure": {"cell": {"a": 5.04, "b": 8.133, "c": 7.991, "beta": 113.24}, "sites": [["Fe", "4e", 0.0895, 0.0398, 0.3252], ["As", "4e", 0.3491, 0.7022, 0.5744], ["O", "4e", 0.1339, 0.6256, 0.0242], ["O", "4e", 0.2353, 0.5781, 0.3923], ["O", "4e", 0.308, 0.2365, 0.3673], ["O", "4e", 0.3268, 0.6038, 0.7524]], "relaxed_in": "r²SCAN+U (U = 2.5 eV on Fe)", "starting_structure": "a measured one from the Crystallography Open Database"}, "ground_state": {"method": "r²SCAN+U", "program": "dft", "energy_above_hull_meV_per_atom": 0, "magnetic_order": "antiferromagnetic"}, "notes_on_the_results": {"notes": ["By the unsettled areas, the line of largest area, at 798 cm⁻¹ and of symmetry Ag, has an efficiency of 1208 × 10⁻⁹ per cm and steradian, and 17% of the area of all the lines. Together, they have 6952 × 10⁻⁹ per cm and steradian.", "The line at 914 cm⁻¹ is 66% as strong as the strongest, so the calculation's error could make them change places.", "In the vibration at 798 cm⁻¹, with the largest move of an atom taken as 0.1 Å, the first-order changes of length include −0.04 to +0.12 Å for As–O (1.67 to 1.72 Å long, and changing most at 1.72) and −0.06 to +0.03 Å for Fe–O (1.88 to 2.07 Å long, and changing most at 2.03).", "For the three strongest lines by the unsettled areas, the sites with at least 15% of the kinetic energy are: O1 (78%) in the Ag line at 798 cm⁻¹; O4 (32%), O2 (30%) and O3 (29%) in the Ag line at 914 cm⁻¹; As (35%), Fe (21%) and O1 (20%) in the Ag line at 181 cm⁻¹. An element's sites are numbered in the structure's order.", "With a least direct gap of only 1.16 eV in PBEsol, the Raman strengths are rough, and in our test a gap of 1.2 eV gave ZnO the wrong strongest line. They grow fast as a gap narrows, so any error in the gap shows in them, and a laser of 2.33 eV that is near the real gap, or above it, gives other strengths, by resonance.", "A separate calculation of its harmonic spectrum, by frozen waves, found no imaginary mode at its own wavevectors.", "The remaining notes are on the crystal's structure and ground state.", "A non-collinear magnetic order, of which none was calculated, is likely to be lower."]}, "run_times": {"this_property": ["r²SCAN+U finite-difference Γ-point phonons with their ground state (24 atoms, 60 k-points, spin-polarised): 40 min on 16 vCPUs (AMD EPYC).", "PBEsol single point (24 atoms, 36 k-points, spin-polarised): 45 s on 4 vCPUs (Intel Xeon).", "PBEsol single point (24 atoms, 144 k-points, spin-polarised): 30 s on 16 vCPUs (Intel Xeon).", "PBEsol DFPT Raman tensors and χ⁽²⁾ with their ground state (24 atoms, 45 k-points, 96-point k-mesh for the field's response in a reduced basis, spin-polarised): 58 min on 16 vCPUs (Intel Xeon).", "PBEsol single point with band energies, 2 runs (24 atoms, 144 k-points, spin-polarised): 62 s (bands at 89 k-points) and 70 s (bands at 29 k-points) on 16 vCPUs (Intel Xeon).", "Together these used 27 vCPU-hours."]}}